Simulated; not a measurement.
{"formula": "Ac2CuO4", "space_group": "I4/mmm", "property": "altermagnetism and spin splitting", "method": {"name": "r²SCAN+U (U = 3 eV on Cu)", "program": "dft", "known_error": "Its classing of a given order agreed with a second analysis for all 137 antiferromagnets in our tests, so it is as sure as the calculated order and structure."}, "notes": ["In the calculated order, spins are opposed in all of the Cu–Cu pairs at 3.85 Å and in none at 5.45 Å. The real crystal's pattern can be another.", "The values leave out spin–orbit coupling.", "The remaining notes are on the crystal's structure and ground state.", "In our tests on ten oxides and oxychlorides of divalent Cu, the gap in r²SCAN with a U missed measured ones by 0.4 eV on average, and was from 1.0 too narrow to 0.4 too wide.", "r²SCAN+U can choose the wrong magnetic order, or give one to a crystal that really has none."], "structure": {"cell": {"a": 3.852, "c": 13.794}, "sites": [["Cu", "2a", 0, 0, 0], ["Ac", "4e", 0, 0, 0.362], ["O", "4c", 0, 0.5, 0], ["O", "4e", 0, 0, 0.1816]], "relaxed_in": "r²SCAN+U (U = 3 eV on Cu)", "starting_structure": "a calculated one from the Alexandria database"}, "values": {"is_altermagnet": false, "largest_spin_moment_within_a_sphere_μB": 0.6}, "ground_state": {"method": "r²SCAN+U", "program": "dft", "energy_above_hull_meV_per_atom": 0, "magnetic_order": "antiferromagnetic"}, "notes_on_the_results": {"notes": ["It isn't an altermagnet, since a translation takes one spin's atoms to the other's, which makes the two spins' bands the same at every k-point. None of the orders that were searched is one."]}}